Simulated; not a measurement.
{"formula": "BN", "space_group": "P6_3mc", "property": "infrared spectrum", "method": {"name": "r²SCAN, from the harmonic vibrations at Γ and the Born charges", "program": "dft", "known_error": "In our tests of r²SCAN on 200 measured infrared and Raman lines of 41 crystals, half of the frequencies were within 1.6% and nine in ten within 7%, soft ones worst, but no intensity was compared with a measurement."}, "notes": ["By symmetry, the optical modes are 2E2, seen in Raman spectra alone; A1 + E1, seen in both Raman and infrared spectra; and 2B1, seen in neither.", "Only a few kinds of bond are examined in naming a mode's motion, so it may also stretch others.", "The lines are at their harmonic, transverse frequencies. Stability away from Γ wasn't calculated. Intensities are areas, averaged over directions and for a mole of the formula as it's written. A relative one has the largest as 100, and is null where symmetry forbids the line. Brackets give the direction of the field that is absorbed. Only the main shares of the kinetic energy are given.", "The remaining notes are on the crystal's structure and ground state.", "The gap in r²SCAN is typically 20 to 30% too narrow, by our tests."], "values": {"infrared_active_lines": 2, "strongest_line_cm-1": 1057, "its_intensity_km_per_mol": 1180, "total_intensity_km_per_mol": 1833, "highest_polar_longitudinal_frequency_cm-1": 1300, "lines": [{"frequency_cm-1": 487, "symmetry": "E2", "relative_intensity": null, "raman_active": true, "kinetic_energy": "N 60%, B 40%"}, {"frequency_cm-1": 951, "symmetry": "E2", "relative_intensity": null, "raman_active": true, "kinetic_energy": "B 60%, N 40%", "motion": "stretches B–N"}, {"frequency_cm-1": 974, "symmetry": "B1", "relative_intensity": null, "raman_active": false, "kinetic_energy": "N 73%, B 27%"}, {"frequency_cm-1": 1023, "symmetry": "A1 (∥ c)", "relative_intensity": 55, "raman_active": true, "kinetic_energy": "B 56%, N 44%", "motion": "stretches B–N"}, {"frequency_cm-1": 1057, "symmetry": "E1 (⊥ c)", "relative_intensity": 100, "raman_active": true, "kinetic_energy": "B 56%, N 44%", "motion": "stretches B–N"}, {"frequency_cm-1": 1146, "symmetry": "B1", "relative_intensity": null, "raman_active": false, "kinetic_energy": "B 73%, N 27%"}]}, "measured": ["Measured on BN (cubic, zinc blende, F-43m): zone-centre LO phonon 1305 cm⁻¹ (298 K, Raman scattering).", "Measured on BN (cubic, F-43m): zone-centre LO phonon 1304 cm⁻¹ (polycrystal, 300 K, Raman).", "Measured on BN (cubic, F-43m): zone-centre LO phonon 1305 cm⁻¹ (zero-pressure intercept of linear pressure fit, Raman spectroscopy)."], "structure": {"cell": {"a": 2.544, "c": 4.208}, "sites": [["B", "2b", "1/3", "2/3", 0], ["N", "2b", "1/3", "2/3", 0.3746]], "relaxed_in": "r²SCAN", "starting_structure": "a calculated one from the Materials Project"}, "ground_state": {"method": "r²SCAN", "program": "dft", "energy_above_hull_meV_per_atom": 78, "magnetic_order": "none"}, "notes_on_the_results": {"notes": ["The Born charges, as means over directions and each element's atoms, are 1.95 for B and −1.95 for N.", "The remaining notes are on the crystal's structure and ground state.", "The crystal lies 78 meV per atom above another structure of this formula, a measured one (COD 9008997) in space group P6_3/mmc, whose strongest bonds, judged by their lengths, form layers."]}, "run_times": {"this_property": ["r²SCAN DFPT Γ-point phonons, permittivity and Born charges with their ground state (4 atoms, 486 k-points, further k-points of its own for the field's response): 9 s on 4 vCPUs (AMD EPYC)."]}}